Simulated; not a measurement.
{"subject": "Diffusion of one Al adatom at a close-packed step of W(110)", "series": ["Adatoms at a close-packed step of W(110), in which the adatom changes", "Al adatoms at a close-packed step of metals' bcc (110) faces, in which the substrate's metal changes"], "substrate": "The cell has W₈₀ and one adatom, in 10.95 × 11.83 Å at 90°, and is 24.8 Å high. It was cut from the bcc crystal (a = 3.162 Å in r²SCAN+rVV10), with close-packed rows along x, and its lowest 40 atoms are held. The slab is the vicinal (5 4 1) face, whose straight steps have no kinks and lie only four or five rows apart. The clean slab was relaxed in each semilocal method, also from one random shake, which found nothing lower by over 0.02 eV. No other reconstruction was tried, whatever the real face does.", "method": {"r²SCAN+rVV10": "Plane-wave PAW in the DFT code, with a cutoff of 450 eV (the middle of a smooth one), 3 × 3 k-points centred on Γ, Gaussian smearing of 0.15 eV extrapolated to zero, and a dipole correction. Sites and saddles were run without spin, unless a test of each found a lower magnetic state. Each site and saddle is converged to 0.03 eV/Å on DFT's own forces, and each saddle's DFT curvature along its path is negative or nearly zero, unless a doubt says otherwise. Forces had an SCF tolerance of 1e-6 eV an atom, which is looser than the default. Each energy had the default, and the program's search for lower electronic states. In a magnetic slab that search keeps the order of the slab's moments.", "PBEsol": "Converged in the same way at its own lattice constant (-0.2%), with a cutoff of 420 eV. Its points began at r²SCAN+rVV10's, and it had no search of its own for other sites or paths.", "RPBE": "Converged in the same way at its own lattice constant (+1.1%), with a cutoff of 420 eV. Its points began at r²SCAN+rVV10's, and it had no search of its own for other sites or paths.", "search": "The learned potential PET-MAD-S v1.6.0, corrected to this case's 30 r²SCAN+rVV10 points, proposed the structures. From 26 unlike places it found 4 sites and traced 3 paths between sites, and 2 exchanges with one surface atom, of which DFT followed the lowest if it came within about 0.6 eV of the hops. Every energy here is DFT's, but which sites a saddle joins, and the stability of each point in other directions, rest on that corrected potential. An exchange that DFT didn't follow can still end far below the adatom's lowest site.", "left_out": "The energies have no zero-point or thermal part, and no spin–orbit coupling. The cell is neutral, and the surface has no defects but those named."}, "known_errors": ["Against 5 measured barriers along steps, r²SCAN+rVV10's median error is 35% (0.27 eV), and against 10 measured Ehrlich–Schwoebel barriers it is 0.15 eV (120% of their mean size), with 0.68 eV the worst. PBEsol's are 39% and 136%, and RPBE's 30% and 98%. Always guessing the median measured value would err by 18% and 0.05 eV (44%), so both miss our marks. It was noticed afterwards that one measured descent probably counts from a trap at the step's brink. Counted so, r²SCAN+rVV10's median error falls to 0.10 eV (85%), which still misses. Real steps have kinks, at which descent can be easier. On flat faces, mostly of metals, r²SCAN+rVV10's barriers have a median error of 26% against 87 measurements, which misses our mark of 20%.", "Against 26 measured adsorption energies of metal atoms, nearly all on metals, r²SCAN+rVV10's median error is 26% (0.53 eV; always guessing the measured median gives 15%), and it binds too strongly in 21. That misses our mark of 10%.", "A harder search from other starts, begun on another potential, was made for 7 random cases of this sort (1 slower one had not ended, and may do worse). It changed none of 27 barriers by over 0.03 eV, and 1 more had a value in only one of the searches. Rearranged structures are only met by chance, and it met one over 0.1 eV below the usual search's lowest in none of those cases.", "In 4 random cases at steps, one more layer with a finer k-mesh and more vacuum changed barriers by a mean of 0.02 eV (4% of their mean size) and at most 0.05 eV, and adsorption energies by a mean of 0.01 eV (1% or less of their mean size) and at most 0.01 eV. It changed one case's Ehrlich–Schwoebel barriers by more, from +0.09 to -0.06 eV by a hop, and from -0.07 to -0.16 by exchange. Wider terraces weren't tried. "], "meanings": "An adsorption energy is from the clean slab and the free atom, and is negative where the atom binds. The terrace's hop runs along the step, between the first and second rows behind the edge's own. A barrier for descending counts from the lowest site at the brink, or from the terrace's if the brink has none. An Ehrlich–Schwoebel barrier is the descent's saddle less that of the terrace's hop. In an exchange the adatom takes the place of an atom of the edge, and pushes it out to the step's foot. Exchange on the terrace and along the foot isn't covered, though on some (100) faces it is the terrace's easier move.", "doubts": ["Some of these results are doubtful; see the notes after them."], "energies_eV": {"barrier for hopping on the terrace": {"r²SCAN+rVV10": 0.622, "PBEsol": 0.578, "RPBE": 0.544}, "barrier for hopping along the step's foot": {"r²SCAN+rVV10": 0.557, "PBEsol": 0.514, "RPBE": 0.486}, "barrier for descending by a hop": {"r²SCAN+rVV10": 0.978, "PBEsol": 0.938, "RPBE": 0.84}, "Ehrlich–Schwoebel barrier, by a hop": {"r²SCAN+rVV10": 0.524, "PBEsol": 0.517, "RPBE": 0.438}, "energy at the step's foot, from the terrace": {"r²SCAN+rVV10": -0.767, "PBEsol": -0.775, "RPBE": -0.664}, "adsorption energy at the step's foot": {"r²SCAN+rVV10": -5.074, "PBEsol": -5.069, "RPBE": -4.275}}, "agreement_between_methods": ["The barrier for hopping along the step's foot spans 0.071 eV among these 3 methods, or 14% of their mean size.", "The adsorption energy at the step's foot spans 0.799 eV among these 3 methods, or 17% of their mean size.", "They agree on the sign of each energy that more than one of them gives."], "rates_per_second": {"about": "At 25, 100, 250 and 400 °C, for crossing one copy of that saddle from the site that its barrier counts from, by transition-state theory with no tunnelling or recrossing. Every method takes r²SCAN+rVV10's prefactors, which treat the adatom alone, on a held slab, as a quantum harmonic oscillator. The prefactors haven't been checked against measurements, and an error of 0.1 eV in a barrier changes a rate 49-fold at 25 °C and 5.6-fold at 400 °C.", "hopping on the terrace": {"prefactor": "5.3e12, 5.2e12, 5.2e12, 5.1e12 (from vibrations of 4.0, 7.0 and 9.5 THz at the site, and 5.8 and 8.8 THz across the saddle)", "r²SCAN+rVV10": "1.6e2, 2.1e4, 5.3e6, 1.1e8", "PBEsol": "9.1e2, 8.2e4, 1.4e7, 2.4e8", "RPBE": "3.4e3, 2.4e5, 3.0e7, 4.3e8", "fastest_over_slowest": "21, 11, 5.6, 3.8"}, "hopping along the step's foot": {"prefactor": "5.2e12, 5.2e12, 5.1e12, 5.1e12 (from vibrations of 4.7, 7.0 and 8.6 THz at the site, and 6.7 and 8.4 THz across the saddle)", "r²SCAN+rVV10": "2.0e3, 1.5e5, 2.2e7, 3.4e8", "PBEsol": "1.1e4, 5.9e5, 5.7e7, 7.2e8", "RPBE": "3.2e4, 1.4e6, 1.1e8, 1.2e9", "fastest_over_slowest": "16, 9.1, 4.8, 3.4"}, "descending by a hop": {"prefactor": "7.2e12, 7.0e12, 6.9e12, 6.8e12 (from vibrations of 3.5, 6.4 and 9.1 THz at the site, and 4.0 and 7.6 THz across the saddle)", "r²SCAN+rVV10": "2.1e-4, 4.3e-1, 2.6e3, 3.2e5", "PBEsol": "1.0e-3, 1.5e0, 6.3e3, 6.5e5", "RPBE": "4.5e-2, 3.2e1, 5.6e4, 3.5e6", "fastest_over_slowest": "2.2e2, 73, 21, 11"}}, "sites_and_saddles_in_r²SCAN+rVV10": {"terrace site": {"nearest_neighbours_A": "1 W at 2.54, 1 W at 2.55, 1 W at 2.89, 1 W at 2.90", "distance_beyond_the_edge's_row_A": -3.74, "height_over_the_edge's_row_A": 2.01, "most_displaced_atom_of_the_slab": "W, by 0.09 Å", "adatom's_Bader_charge_e": 0.83, "adatom's_Hirshfeld_moment_muB": 0.0, "change_in_the_work_function_eV": -0.21, "atoms_around_the_adatom_A": "Al 0.00 0.00 0.00; W -0.94 -1.65 -1.69; W 0.94 0.97 -2.16; W 1.83 -1.55 -1.61; W -1.83 0.91 -2.06; W -0.03 -0.77 -4.03"}, "saddle on the terrace": {"energy_over_the_terrace_site_eV": 0.622, "nearest_neighbours_A": "1 W at 2.55, 1 W at 2.56", "distance_beyond_the_edge's_row_A": -3.75, "height_over_the_edge's_row_A": 2.18, "most_displaced_atom_of_the_slab": "W, by 0.10 Å", "adatom's_Bader_charge_e": 0.76, "adatom's_Hirshfeld_moment_muB": 0.0, "change_in_the_work_function_eV": -0.23, "adatom's_rough_share_of_the_motion_along_the_path": 0.96, "atoms_around_the_adatom_A": "Al 0.00 0.00 0.00; W -0.48 0.96 -2.31; W 0.49 -1.71 -1.84; W -2.24 -1.59 -1.81; W 2.25 0.86 -2.27; W -3.20 0.90 -2.29; W 3.21 -1.63 -1.82"}, "site at the brink": {"energy_over_the_terrace_site_eV": 0.169, "nearest_neighbours_A": "1 W at 2.56, 1 W at 2.57, 1 W at 2.87, 1 W at 2.97", "distance_beyond_the_edge's_row_A": -1.2, "height_over_the_edge's_row_A": 2.01, "most_displaced_atom_of_the_slab": "W, by 0.10 Å", "adatom's_Bader_charge_e": 0.76, "adatom's_Hirshfeld_moment_muB": 0.0, "change_in_the_work_function_eV": -0.12, "atoms_around_the_adatom_A": "Al 0.00 0.00 0.00; W -0.87 -1.64 -1.76; W 1.01 0.96 -2.16; W -1.74 0.91 -2.09; W 1.90 -1.52 -1.71; W 0.01 -0.81 -4.02"}, "saddle of the descent by a hop": {"energy_over_the_terrace_site_eV": 1.147, "nearest_neighbours_A": "1 W at 2.61, 1 W at 2.66", "distance_beyond_the_edge's_row_A": 0.99, "height_over_the_edge's_row_A": 2.02, "most_displaced_atom_of_the_slab": "W, by 0.04 Å", "adatom's_Bader_charge_e": 0.58, "adatom's_Hirshfeld_moment_muB": 0.14, "cell's_moment_muB": 0.3, "change_in_the_work_function_eV": -0.08, "adatom's_rough_share_of_the_motion_along_the_path": 0.99, "atoms_around_the_adatom_A": "Al 0.00 0.00 0.00; W 1.34 0.59 -2.17; W -1.43 0.60 -2.16; W 0.34 3.07 -2.58; W 0.29 -1.23 -3.90; W 4.03 0.58 -2.14"}, "site at the step's foot": {"energy_over_the_terrace_site_eV": -0.767, "nearest_neighbours_A": "1 W at 2.61, 1 W at 2.68, 1 W at 2.70, 1 W at 2.90, 1 W at 3.10", "distance_beyond_the_edge's_row_A": 2.58, "height_over_the_edge's_row_A": -0.03, "most_displaced_atom_of_the_slab": "W, by 0.13 Å", "adatom's_Bader_charge_e": 0.83, "adatom's_Hirshfeld_moment_muB": 0.01, "cell's_moment_muB": 0.09, "change_in_the_work_function_eV": 0.0, "atoms_around_the_adatom_A": "Al 0.00 0.00 0.00; W 0.99 0.76 -2.29; W -0.89 -1.81 -1.76; W -0.84 2.53 -0.42; W -1.81 0.72 -2.14; W 1.85 -1.77 -1.76; W 1.90 2.46 -0.45"}, "saddle along the step's foot": {"energy_over_the_terrace_site_eV": -0.21, "nearest_neighbours_A": "1 W at 2.62, 1 W at 2.69, 1 W at 2.70", "distance_beyond_the_edge's_row_A": 2.65, "height_over_the_edge's_row_A": 0.14, "most_displaced_atom_of_the_slab": "W, by 0.12 Å", "adatom's_Bader_charge_e": 0.78, "adatom's_Hirshfeld_moment_muB": 0.01, "cell's_moment_muB": 0.11, "change_in_the_work_function_eV": 0.01, "adatom's_rough_share_of_the_motion_along_the_path": 0.96, "atoms_around_the_adatom_A": "Al 0.00 0.00 0.00; W -0.34 0.80 -2.48; W 0.57 -1.77 -1.94; W 0.63 2.55 -0.61; W -2.08 2.54 -0.62; W -2.14 -1.75 -1.95; W 2.39 0.77 -2.38; W -3.08 0.76 -2.37"}}, "clean_surface": {"work_function_eV": {"r²SCAN+rVV10": 4.75, "PBEsol": 4.71, "RPBE": 4.47}, "largest_Hirshfeld_moment_of_an_atom_muB": {"r²SCAN+rVV10": 0.26, "PBEsol": 0.0, "RPBE": 0.0}}, "free_atom": {"moment_muB": {"r²SCAN+rVV10": 1.0, "PBEsol": 1.0, "RPBE": 1.0}}, "notes_on_the_results": {"doubts": ["The clean slab is magnetic in r²SCAN+rVV10 (up to 0.26 μB on an atom), but not in PBEsol and RPBE. That magnetism may be an error of the functional, which its values then carry."]}, "run_times": ["r²SCAN+rVV10 relaxation of a bulk metal in the DFT code (1 atoms): 9 s on 8 vCPUs (AMD EPYC).", "r²SCAN+rVV10 relaxation of a clean slab (80 atoms): 2,432 s on 16 vCPUs (AMD EPYC).", "search for sites and paths on the learned potential PET-MAD-S v1.6.0 (81 atoms): 140 s on 8 vCPUs (Intel Xeon).", "r²SCAN+rVV10 single points that steer the search in the DFT code, 3 runs (81 atoms): 311 to 326 s each on 16 vCPUs (Intel Xeon 6975P-C).", "search for sites and paths on the learned potential PET-MAD-S v1.6.0, corrected to the DFT points so far, 2 runs (81 atoms): 387 to 470 s each on 8 vCPUs (AMD EPYC).", "r²SCAN+rVV10 points that settle a minimum, and its search for lower states, in the DFT code, 3 runs (81 atoms): 2,957 to 5,422 s each on 16 vCPUs (Intel Xeon).", "r²SCAN+rVV10 points that settle a saddle, and its search for lower states, in the DFT code, 3 runs (81 atoms): 2,061 to 4,208 s each on 16 vCPUs (AMD EPYC).", "r²SCAN+rVV10 single point of a clean slab, with the search for lower states, in the DFT code (80 atoms): 2,978 s on 16 vCPUs (AMD EPYC).", "r²SCAN+rVV10 states of a free atom in the DFT code (1 atoms): 222 s on 8 vCPUs (AMD EPYC).", "r²SCAN+rVV10 single points for the adatom's vibrations in the DFT code, 6 runs (81 atoms): 769 to 2,425 s each on 16 vCPUs (AMD EPYC, Intel Xeon).", "PBEsol relaxation of a bulk metal in the DFT code (1 atoms): 8 s on 8 vCPUs (AMD EPYC).", "PBEsol relaxation of a clean slab, 2 runs (80 atoms): 50 to 360 s each on 16 vCPUs (AMD EPYC).", "PBEsol single point of a clean slab, with the search for lower states, in the DFT code (80 atoms): 309 s on 16 vCPUs (AMD EPYC).", "PBEsol states of a free atom in the DFT code (1 atoms): 65 s on 8 vCPUs (AMD EPYC).", "PBEsol points that settle a minimum, and its search for lower states, in the DFT code, 3 runs (81 atoms): 322 to 979 s each on 16 vCPUs (AMD EPYC, Intel Xeon).", "PBEsol points that settle a saddle, and its search for lower states, in the DFT code, 3 runs (81 atoms): 339 to 600 s each on 16 vCPUs (AMD EPYC).", "RPBE relaxation of a bulk metal in the DFT code (1 atoms): 7 s on 8 vCPUs (AMD EPYC).", "RPBE relaxation of a clean slab, 2 runs (80 atoms): 54 to 325 s each on 16 vCPUs (AMD EPYC).", "RPBE single point of a clean slab, with the search for lower states, in the DFT code (80 atoms): 349 s on 16 vCPUs (AMD EPYC).", "RPBE states of a free atom in the DFT code (1 atoms): 41 s on 8 vCPUs (AMD EPYC).", "RPBE points that settle a minimum, and its search for lower states, in the DFT code, 3 runs (81 atoms): 416 to 1,251 s each on 16 vCPUs (AMD EPYC, Intel Xeon).", "RPBE points that settle a saddle, and its search for lower states, in the DFT code, 3 runs (81 atoms): 487 to 951 s each on 16 vCPUs (AMD EPYC, Intel Xeon)."]}